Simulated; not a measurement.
{"formula": "Sc2NiGa3", "space_group": "Cm", "property": "Bader charges", "method": {"name": "r²SCAN, with Bader's analysis of the density", "program": "our DFT code", "known_error": "In our tests on over 100 crystals, our DFT code's and VASP's mean charges of an element differed by 0.01 e in the median, and by about 0.3 e at most, in perchlorates, where our DFT code's match a calculation with all the electrons."}, "notes": ["Sites are numbered by element in the order of the structure's list, and are given only where an element's atoms differ by 0.05 e or more.", "A Bader charge is not an oxidation state: in a salt it's usually smaller, and in an alloy it also counts how the atoms share the space.", "Our own script averages the atoms' charges, and gives any maximum of the density on a bond between two like atoms of a non-metal or metalloid to those atoms.", "Electrons between the atoms, as in an electride, count as an atom's unless the density has a maximum there."], "structure": {"cell": {"a": 9.718, "b": 4.197, "c": 6.579, "beta": 131.77}, "sites": [["Sc", "2a", 0, 0, 0], ["Sc", "2a", 0.0729, 0, 0.5724], ["Ni", "2a", 0.3617, 0, 0.5627], ["Ga", "2a", 0.3677, 0, 0.1834], ["Ga", "2a", 0.6805, 0, 0.9542], ["Ga", "2a", 0.7087, 0, 0.4195]], "relaxed_in": "r²SCAN", "starting_structure": "a calculated one from the Alexandria database"}, "values": {"mean_charges_e": {"Sc": 1.53, "Ni": -0.97, "Ga": -0.7}, "charges_of_unlike_sites_e": {"Ga1": -0.7, "Ga2": -0.78, "Ga3": -0.62}, "mean_basin_volumes_Å3": {"Sc": 11.6, "Ni": 17.8, "Ga": 19.7}}, "ground_state": {"method": "r²SCAN", "program": "our DFT code", "energy_above_hull_meV_per_atom": 42, "magnetic_order": "none"}, "run_times": {"this_property": ["Our DFT code, r²SCAN single point with Bader charges (6 atoms, 900 k-points): 63 s on 4 vCPUs (AMD EPYC)."]}}